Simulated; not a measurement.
{"formula": "ZrPtAu", "space_group": "I4mm", "property": "orbital make-up of the electronic states", "method": {"name": "r²SCAN, with Löwdin's projections of the states", "program": "our DFT code", "known_error": "In our tests on 61 crystals, our DFT code and VASP agreed within 0.05 eV on a centre and 1 point on a share nine times in ten, but another choice of orbitals often changes a share by 10 to 60% of itself, and typically moves a centre by 0.1 eV, or by 0.3 for an early metal's d and 0.7 for a metal's p."}, "notes": ["Our DFT code projects the states on free atoms' orbitals, made orthogonal by Löwdin's method, and our own script averages over energy, so counts and shares are approximate.", "A shell's centre is the mean energy of the middle 80% of its filled states, over all its element's atoms, and its marks are the means around their 10% and 90% points. Its count includes its share of the bonds, so a formally empty shell has one too.", "Energies are from the Fermi level, and states are counted down to −12 eV, or −17 for Zr 4d. A shell may have gaps between its marks, so its centre is a mean and needn't be a level. Weight in a distant band can pull a mark far out, and the centre too.", "Densities of states are of both spins, and are converged to about 5%, except beside narrow peaks and in dips. Those at the Fermi level are averaged over about 0.1 eV, so beside a steep edge they take in its tail.", "The rest of the states lies in shells that aren't named, such as most elements' outer s, or in no orbital, as between the atoms. Most metals' empty p shells aren't projected on, so their neighbours' counts and shares take in part of that weight.", "These states are calculated without spin–orbit coupling, which would split Au 5d and Pt 5d."], "caution": "The crystal's structure or ground state is in some doubt; see the notes after the results.", "values": {"filled_shells": {"Zr 4d": {"electrons_per_atom": 3.0, "centre_eV": -3.15, "lower_mark_eV": -6.3, "upper_mark_eV": -0.6}, "Pt 5d": {"electrons_per_atom": 9.0, "centre_eV": -3.43, "lower_mark_eV": -5.8, "upper_mark_eV": -2.0}, "Au 5d": {"electrons_per_atom": 9.5, "centre_eV": -5.23, "lower_mark_eV": -6.3, "upper_mark_eV": -3.0}}, "states_at_the_fermi_level_per_eV_per_atom": 0.35, "mean_states_per_eV_per_atom_in_ranges_from_the_fermi_level": {"−1.5 to 0 eV": 0.39, "−0.3 to 0 eV": 0.34, "0 to 0.3 eV": 0.38, "0 to 1.5 eV": 0.49}, "shares_at_the_fermi_level_percent": {"Zr 4d": 52, "Pt 5d": 12, "Au 5d": 3, "the rest": 33}, "states_at_the_fermi_level_per_eV_per_atom_of_its_element": {"Zr 4d": 0.54, "Pt 5d": 0.13, "Au 5d": 0.034}}, "structure": {"cell": {"a": 3.526, "c": 8.709}, "sites": [["Zr", "2a", 0, 0, 0], ["Pt", "2a", 0, 0, 0.3468], ["Au", "2a", 0, 0, 0.6727]], "relaxed_in": "r²SCAN", "starting_structure": "a calculated one from the Open Quantum Materials Database"}, "ground_state": {"method": "r²SCAN", "program": "our DFT code", "energy_above_hull_meV_per_atom": 16, "magnetic_order": "none"}, "notes_on_the_results": {"notes": ["Within 1.5 eV of the Fermi level the density of states, per eV and atom and averaged over about 0.1 eV, is highest (1.11) at the upper end of that range. Within 1.5 eV of the Fermi level it is lowest (0.25) at +0.65 eV.", "The remaining notes are on the crystal's structure and ground state.", "The crystal lies 16 meV per atom above another structure of this formula, one from Alexandria in space group Cmcm."]}, "run_times": {"this_property": ["Our DFT code, r²SCAN single point with density of states (3 atoms, 11×11×11 k-mesh, 20×20×20 k-mesh for the density of states): 73 s on 4 vCPUs (Intel Xeon)."]}}